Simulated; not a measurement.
{"formula": "Ag2FeF8", "space_group": "P-3m1", "property": "orbital make-up of the electronic states", "method": {"name": "r²SCAN+U (U = 2.5 eV on Fe), with Löwdin's projections of the states", "program": "our DFT code", "known_error": "In our tests on eleven compounds of Cr to Ni, VASP's U, which acts on other orbitals than our DFT code's, gave the d states 1 to 9 points more of the valence edge, in one made the lowest empty state another band's, and moved the d states' centre up by up to 0.4 eV and the anion's p down by up to 0.6 in the five where those were compared, while another choice of orbitals often changes a share by 10 to 60% of itself."}, "notes": ["Our DFT code projects the states on free atoms' orbitals, made orthogonal by Löwdin's method, and our own script averages over energy, so counts and shares are approximate.", "A shell's centre is the mean energy of the middle 80% of its filled states, over all its element's atoms, and its marks are the means around their 10% and 90% points. Its count includes its share of the bonds, so a formally empty shell has one too.", "What a shell has below the lowest energy that is counted, as in the 2s bands of N, O and F, is left out, so its count can be short.", "Energies are from the Fermi level, and states are counted down to −12 eV. A shell may have gaps between its marks, so its centre is a mean and needn't be a level. Weight in a distant band can pull a mark far out, and the centre too.", "The U lowers the filled states of the shell that it acts on and raises the empty ones, so these figures depend on its size.", "Densities of states are of both spins, and are converged to about 5%, except beside narrow peaks and in dips. Those at the Fermi level are averaged over about 0.1 eV, so beside a steep edge they take in its tail.", "The rest of the states lies in shells that aren't named, such as most elements' outer s, or in no orbital, as between the atoms. Most metals' empty p shells aren't projected on, so their neighbours' counts and shares take in part of that weight.", "The remaining notes are on the crystal's structure and ground state.", "r²SCAN+U can choose the wrong magnetic order, or give one to a crystal that really has none."], "caution": "The crystal's structure or ground state is in some doubt; see the notes after the results.", "structure": {"cell": {"a": 6.439, "c": 4.159}, "sites": [["Ag", "2d", "1/3", "2/3", 0.251], ["Fe", "1a", 0, 0, 0], ["F", "2d", "1/3", "2/3", 0.7497], ["F", "6i", 0.1396, 0.8604, 0.242]], "relaxed_in": "r²SCAN+U (U = 2.5 eV on Fe)", "starting_structure": "a calculated one from the Alexandria database"}, "values": {"filled_shells": {"Ag 4d": {"electrons_per_atom": 9.3, "centre_eV": -2.44, "lower_mark_eV": -4.9, "upper_mark_eV": -0.8}, "Fe 3d": {"electrons_per_atom": 5.5, "centre_eV": -5.96, "lower_mark_eV": -7.1, "upper_mark_eV": -2.0}, "F 2p": {"electrons_per_atom": 5.6, "centre_eV": -2.98, "lower_mark_eV": -5.4, "upper_mark_eV": -1.1}}, "states_at_the_fermi_level_per_eV_per_atom": 0.14, "mean_states_per_eV_per_atom_in_ranges_from_the_fermi_level": {"−1.5 to 0 eV": 0.96, "−0.3 to 0 eV": 0.14, "0 to 0.3 eV": 0.3, "0 to 1.5 eV": 0.18}, "shares_at_the_fermi_level_percent": {"F 2p": 51, "Ag 4d": 29, "Fe 3d": 16, "the rest": 3}, "states_at_the_fermi_level_per_eV_per_atom_of_its_element": {"Ag 4d": 0.23, "Fe 3d": 0.25, "F 2p": 0.1}}, "ground_state": {"method": "r²SCAN+U", "program": "our DFT code", "energy_above_hull_meV_per_atom": 147, "magnetic_order": "antiferromagnetic"}, "notes_on_the_results": {"notes": ["Within 1.5 eV of the Fermi level the density of states, per eV and atom and averaged over about 0.1 eV, is highest (2.06) at −1.00 eV. It stays above half of that from −1.53 to −0.78 eV, which reaches beyond those 1.5 eV. Within 1.5 eV of the Fermi level it is lowest (0.000) at the upper end of that range.", "The remaining notes are on the crystal's structure and ground state.", "The electrons with a U may settle in several states, and this is the lowest that a search found in this cell.", "The crystal comes out as a metal with its U, which suits insulators: a U favours moments, and an order of charges or orbitals that would open a gap can be missed."]}, "run_times": {"this_property": ["Our DFT code, r²SCAN+U single point with density of states (22 atoms, 245 k-points, 1,152-point k-mesh for the density of states, spin-polarised): 76 s on 16 vCPUs (AMD EPYC)."]}}